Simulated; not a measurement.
{"formula": "TiRuZn4", "space_group": "F-43m", "property": "orbital make-up of the electronic states", "method": {"name": "r²SCAN, with Löwdin's projections of the states", "program": "our DFT code", "known_error": "In our tests on 61 crystals, our DFT code and VASP agreed within 0.05 eV on a centre and 1 point on a share nine times in ten, but another choice of orbitals often changes a share by 10 to 60% of itself, and typically moves a centre by 0.1 eV, or by 0.3 for an early metal's d and 0.7 for a metal's p."}, "notes": ["Our DFT code projects the states on free atoms' orbitals, made orthogonal by Löwdin's method, and our own script averages over energy, so counts and shares are approximate.", "A shell's centre is the mean energy of the middle 80% of its filled states, over all its element's atoms, and its marks are the means around their 10% and 90% points. Its count includes its share of the bonds, so a formally empty shell has one too.", "In our tests against measurement (in arXiv:1505.05245 and arXiv:2007.11150), r²SCAN put the d states of Zn and Cd 1.6 to 3.2 eV too high.", "Energies are from the valence-band top, and states are counted down to −12 eV, or −17 for Ti 3d and Zn 3d. A shell may have gaps between its marks, so its centre is a mean and needn't be a level. Weight in a distant band can pull a mark far out, and the centre too.", "The shares of the highest filled and the lowest empty state are means over any states that are degenerate with them. Those within 0.3 eV can differ, since a flatter band nearby can outweigh that state.", "The rest of the states lies in shells that aren't named, such as most elements' outer s, or in no orbital, as between the atoms. Most metals' empty p shells aren't projected on, so their neighbours' counts and shares take in part of that weight.", "The remaining notes are on the crystal's structure and ground state.", "In an intermetallic compound, boride, carbide or silicide of a transition metal, the gap in r²SCAN can be too wide as well as too narrow."], "structure": {"cell": {"a": 6.878}, "sites": [["Ti", "4a", 0, 0, 0], ["Ru", "4c", 0.25, 0.25, 0.25], ["Zn", "16e", 0.6248, 0.6248, 0.6248]], "relaxed_in": "r²SCAN", "starting_structure": "a calculated one from the Alexandria database"}, "values": {"filled_shells": {"Ti 3d": {"electrons_per_atom": 3.1, "centre_eV": -2.03, "lower_mark_eV": -5.4, "upper_mark_eV": -1.0}, "Ru 4d": {"electrons_per_atom": 7.8, "centre_eV": -2.17, "lower_mark_eV": -4.3, "upper_mark_eV": -1.0}, "Zn 3d": {"electrons_per_atom": 9.9, "centre_eV": -7.9, "lower_mark_eV": -8.7, "upper_mark_eV": -7.2}}, "shares_within_0.3_eV_of_the_valence_band_top_percent": {"Ru 4d": 36, "Ti 3d": 29, "Zn 3d": 2, "the rest": 33}, "shares_within_0.3_eV_of_the_conduction_band_bottom_percent": {"Ti 3d": 79, "Ru 4d": 8, "Zn 3d": 2, "the rest": 12}, "shares_of_the_highest_filled_state_percent": {"Ti 3d": 40, "Ru 4d": 27, "Zn 3d": 1, "the rest": 32}, "shares_of_the_lowest_empty_state_percent": {"Ti 3d": 93, "Zn 3d": 2, "the rest": 5}}, "ground_state": {"method": "r²SCAN", "program": "our DFT code", "energy_above_hull_meV_per_atom": 10, "magnetic_order": "none"}, "run_times": {"this_property": ["Our DFT code, r²SCAN single point with density of states (6 atoms, 8×8×8 k-mesh, 14×14×14 k-mesh for the density of states): 13 s on 4 vCPUs (AMD EPYC)."]}}